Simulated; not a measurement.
{"formula": "Ba4Al5", "space_group": "P6_3/mmc", "property": "phonon spectrum", "method": {"name": "harmonic phonons by finite displacements in r²SCAN", "program": "The DFT code for the forces and phonopy 4.13 for the interpolation, with our own scripts for the force constants and sums", "known_error": "In our tests on crystals that r²SCAN makes magnetic metals, the highest optical frequency at Γ, without any longitudinal shift, was typically 4% from the measured one and at worst 19% (12 crystals), but it gave a stable ferromagnet (hcp Co) a large imaginary mode in two programs."}, "notes": ["The force constants are from frozen waves at 4 distinct wavevectors, on a superlattice that is at least 12 Å across. The softest waves were calculated again with more k-points.", "The electrons are smeared by 0.15 eV, which weakens any anomaly that comes from the Fermi surface.", "The sums over the modes are given whether or not the crystal survives to each temperature, and leave out anharmonicity, thermal expansion, the electrons' part and the spins' part.", "The k-points can move a metal's low modes far: in our tests a denser mesh raised one by half in one metal, and made a large imaginary one real in another.", "The spectrum is that of this magnetic state, and weak moments that the real metal lacks could hide an instability.", "An instability that the Fermi surface causes between the calculated wavevectors could be missed, as could a weak one to a uniform strain.", "The Debye temperature is that of a Debye spectrum with the same mean frequency, and can lie far from the usual one, which rests on the sound waves.", "The dispersion's lines are in the reciprocal axes of the conventional cell, and run from Γ up to the wave that doubles the primitive cell. A point with * is interpolated, which is least sure for the lowest branches, and can make a real mode imaginary."], "caution": "The crystal's structure or ground state is in some doubt; see the notes after the results.", "structure": {"cell": {"a": 6.097, "c": 17.937}, "sites": [["Ba", "4e", 0, 0, 0.1432], ["Ba", "4f", "1/3", "2/3", 0.0719], ["Al", "4f", "1/3", "2/3", 0.6374], ["Al", "6h", 0.4918, 0.9836, 0.25]], "relaxed_in": "r²SCAN", "starting_structure": "a calculated one from the Materials Project"}, "values": {"has_imaginary_modes": false, "highest_frequency_cm-1": 295, "optical_frequencies_at_gamma_cm-1": [29, 29, 46, 54, 54, 57, 61, 61, 63, 74, 74, 76, 81, 81, 82, 83, 83, 89, 89, 90, 90, 133, 133, 134, 134, 136, 138, 140, 143, 171, 171, 172, 172, 179, 179, 179, 179, 186, 186, 240, 240, 241, 241, 257, 257, 258, 258, 281, 284, 285, 288], "frequencies_at_zone_boundary_cm-1": {"A": [19, 19, 19, 19, 32, 32, 58, 58, 58, 58, 60, 60, 73, 73, 80, 80, 82, 82, 82, 82, 90, 90, 90, 90, 134, 134, 134, 134, 136, 136, 141, 141, 172, 172, 172, 172, 179, 179, 179, 179, 186, 186, 240, 240, 240, 240, 258, 258, 258, 258, 282, 282, 287, 287], "M": [45, 48, 51, 52, 53, 54, 58, 60, 60, 62, 64, 66, 72, 72, 74, 75, 80, 81, 86, 86, 87, 87, 93, 95, 107, 109, 134, 136, 147, 147, 157, 157, 169, 169, 173, 173, 182, 183, 185, 186, 196, 197, 245, 246, 259, 260, 261, 261, 265, 266, 277, 278, 294, 294], "L": [46, 46, 51, 51, 54, 54, 60, 60, 62, 62, 63, 63, 74, 74, 74, 74, 80, 80, 86, 86, 87, 87, 94, 94, 108, 108, 135, 135, 147, 147, 157, 157, 169, 169, 173, 173, 182, 182, 186, 186, 197, 197, 245, 245, 260, 260, 261, 261, 265, 265, 277, 277, 294, 294]}, "dispersion_cm-1": {"(ζ, 0, 0)": {"ζ = 0": [0, 0, 0, 29, 29, 46, 54, 54, 57, 61, 61, 63, 74, 74, 76, 81, 81, 82, 83, 83, 89, 89, 90, 90, 133, 133, 134, 134, 136, 138, 140, 143, 171, 171, 172, 172, 179, 179, 179, 179, 186, 186, 240, 240, 241, 241, 257, 257, 258, 258, 281, 284, 285, 288], "ζ = 1/4*": [35, 38, 41, 48, 51, 51, 54, 54, 61, 62, 65, 67, 70, 70, 72, 73, 80, 82, 87, 87, 88, 88, 89, 90, 114, 115, 133, 135, 139, 140, 158, 160, 170, 171, 176, 176, 178, 178, 179, 180, 191, 191, 242, 243, 251, 252, 258, 258, 260, 260, 282, 285, 288, 289], "ζ = 1/2": [45, 48, 51, 52, 53, 54, 58, 60, 60, 62, 64, 66, 72, 72, 74, 75, 80, 81, 86, 86, 87, 87, 93, 95, 107, 109, 134, 136, 147, 147, 157, 157, 169, 169, 173, 173, 182, 183, 185, 186, 196, 197, 245, 246, 259, 260, 261, 261, 265, 266, 277, 278, 294, 294]}, "(ζ, ζ, 0)": {"ζ = 0": [0, 0, 0, 29, 29, 46, 54, 54, 57, 61, 61, 63, 74, 74, 76, 81, 81, 82, 83, 83, 89, 89, 90, 90, 133, 133, 134, 134, 136, 138, 140, 143, 171, 171, 172, 172, 179, 179, 179, 179, 186, 186, 240, 240, 241, 241, 257, 257, 258, 258, 281, 284, 285, 288], "ζ = 1/3*": [47, 48, 51, 51, 51, 51, 52, 55, 65, 65, 68, 68, 69, 71, 76, 77, 85, 85, 85, 85, 90, 90, 91, 91, 106, 106, 139, 140, 151, 151, 154, 154, 169, 170, 173, 173, 182, 182, 188, 189, 195, 195, 246, 247, 258, 258, 264, 264, 268, 268, 275, 275, 295, 295], "ζ = 1/2": [45, 48, 51, 52, 53, 54, 58, 60, 60, 62, 64, 66, 72, 72, 74, 75, 80, 81, 86, 86, 87, 87, 93, 95, 107, 109, 134, 136, 147, 147, 157, 157, 169, 169, 173, 173, 182, 183, 185, 186, 196, 197, 245, 246, 259, 260, 261, 261, 265, 266, 277, 278, 294, 294]}, "(0, 0, ζ)": {"ζ = 0": [0, 0, 0, 29, 29, 46, 54, 54, 57, 61, 61, 63, 74, 74, 76, 81, 81, 82, 83, 83, 89, 89, 90, 90, 133, 133, 134, 134, 136, 138, 140, 143, 171, 171, 172, 172, 179, 179, 179, 179, 186, 186, 240, 240, 241, 241, 257, 257, 258, 258, 281, 284, 285, 288], "ζ = 1/4*": [10, 10, 17, 26, 26, 42, 56, 56, 58, 61, 61, 62, 73, 73, 77, 81, 81, 81, 83, 83, 89, 89, 90, 90, 134, 134, 134, 134, 136, 137, 141, 142, 171, 171, 172, 172, 179, 179, 179, 179, 186, 186, 240, 240, 241, 241, 257, 257, 258, 258, 281, 283, 286, 288], "ζ = 1/2": [19, 19, 19, 19, 32, 32, 58, 58, 58, 58, 60, 60, 73, 73, 80, 80, 82, 82, 82, 82, 90, 90, 90, 90, 134, 134, 134, 134, 136, 136, 141, 141, 172, 172, 172, 172, 179, 179, 179, 179, 186, 186, 240, 240, 240, 240, 258, 258, 258, 258, 282, 282, 287, 287]}}, "density_of_states": {"bin_width_cm-1": 20, "percent_of_modes": [0, 2, 14, 14, 15, 3, 5, 5, 11, 9, 0, 0, 10, 6, 6]}, "mean_frequency_cm-1": 143, "mean_frequency_by_element_cm-1": {"Ba": 72, "Al": 200}, "debye_temperature_of_the_mean_frequency_K": 274, "widest_gap_cm-1": 43, "branch_groups": [{"branches": 24, "range_cm-1": [0, 95], "kinetic_energy_percent": {"Ba": 96}}, {"branches": 18, "range_cm-1": [105, 197], "kinetic_energy_percent": {"Al": 95}}, {"branches": 8, "range_cm-1": [240, 268], "kinetic_energy_percent": {"Al": 99}}, {"branches": 4, "range_cm-1": [275, 295], "kinetic_energy_percent": {"Al": 100}}], "zero_point_energy_meV_per_atom": 26.6, "vibrational_free_energy_meV_per_atom": {"50 K": 25, "100 K": 20, "200 K": -5, "298 K": -40, "600 K": -192, "1000 K": -453}, "vibrational_entropy_J_per_K_mol_atoms": {"50 K": 6.3, "100 K": 15.9, "200 K": 29.9, "298 K": 39.2, "600 K": 56.2, "1000 K": 68.8}, "isochoric_heat_capacity_J_per_K_mol_atoms": {"50 K": 10.2, "100 K": 17.5, "200 K": 22.4, "298 K": 23.7, "600 K": 24.6, "1000 K": 24.8}, "isochoric_specific_heat_at_298_K_J_per_g_K": 0.312, "mean_on_site_force_constant_N_per_m": {"Ba": 47, "Al": 69}, "rms_displacement_along_one_axis_at_298_K_Å": {"Ba": 0.119, "Al": 0.109}, "rms_displacement_along_one_axis_at_0_K_Å": {"Ba": 0.044, "Al": 0.06}, "rms_displacement_by_axis_at_298_K_Å": {"Ba": {"c": 0.123, "perpendicular to c": 0.116}, "Al": {"c": 0.106, "perpendicular to c": 0.111}}}, "ground_state": {"method": "r²SCAN", "program": "dft", "energy_above_hull_meV_per_atom": 0, "magnetic_order": "ferromagnetic", "kind_of_order_is_decided_in_this_method": false}, "notes_on_the_results": {"notes": ["The zone's boundary is listed only where a wave doubles the cell. The softest mode there has 80% of its kinetic energy on Ba and 20% on Al, and moves the atoms mostly perpendicular to c.", "The forces are those of its calculated ferromagnetic order at 0 K.", "The remaining notes are on the crystal's structure and ground state.", "The magnetic order is undecided, since a rougher run with opposed spins, which are slight within the atomic spheres, ended near or below parallel spins and wasn't followed up. DFT often gives a metal weak moments that the real one lacks, so this one's may not be real."]}, "run_times": {"this_property": ["r²SCAN single point, 36 runs (spin-polarised): from 21 s (18 atoms, 144 k-points) to 6.1 min (36 atoms, 128 k-points) on 16 vCPUs (AMD EPYC), summing to 2.0 h.", "phonopy, phonon spectrum and thermal properties from given force constants (18 atoms): 3 s on 4 vCPUs (AMD EPYC).", "phonopy, phonon density of states from given force constants (18 atoms): 2 s on 4 vCPUs (AMD EPYC).", "phonopy, phonon dispersion from given force constants (18 atoms): 2 s on 4 vCPUs (AMD EPYC).", "Together these used 32 vCPU-hours."]}}